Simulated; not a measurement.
{"formula": "LaCo", "space_group": "P6_3/mmc", "property": "magnetic ground state among collinear orders", "method": {"name": "r²SCAN", "program": "dft", "known_error": "On metals of V to Ni other than oxides and halides in our tests, it told rightly whether a magnet has a net moment or is an antiferromagnet in 82 of 96, made strong magnets' net moments 14% too large on average, and gave moments to 13 of 22 that have no magnetic order. Its competing phases and elements may have used any of our builds. Put on one zero, their energies agreed within 0.13 meV per atom in nine of ten, but about one magnetic run in fifty ended in another state."}, "notes": ["The moments are spins alone, and a site's is that within a sphere whose radius is about 0.4 of its atom's shortest bond.", "Plain r²SCAN's moments in the antiferromagnetic metals that we tested were about right where the measured ones are large, but 1 to 2 μB too high where those are about 2 μB or less. Plain r²SCAN also gives moments, small or large, to many metals that have no magnetic order."], "caution": "Some of these results are doubtful; see the notes after them.", "structure": {"cell": {"a": 4.834, "c": 4.625}, "sites": [["La", "2c", "1/3", "2/3", 0.25], ["Co", "2a", 0, 0, 0]], "relaxed_in": "r²SCAN", "starting_structure": "a calculated one from the Alexandria database"}, "values": {"magnetic_order": "antiferromagnetic", "kind_of_order_is_decided_in_this_method": true, "net_moment_μB_per_formula_unit": 0.0, "site_moments_μB": {"La": [0.07, -0.07], "Co": [1.39, -1.39]}, "list_of_orders": [{"order": "the ground state's order (spins opposed in none of the Co–Co pairs at 2.31 Å and 2/3 at 4.82 Å)", "energy_meV_per_magnetic_atom": -69}, {"order": "parallel spins", "energy_meV_per_magnetic_atom": 0}, {"order": "spins opposed in half of the Co–Co pairs at 2.31 Å and none at 4.82 Å", "energy_meV_per_magnetic_atom": 120}, {"order": "spins opposed in half of the Co–Co pairs at 2.31 Å and 2/3 at 4.82 Å", "energy_meV_per_magnetic_atom": 127}, {"order": "spins opposed in all of the Co–Co pairs at 2.31 Å and 2/3 at 4.82 Å (1.0 μB on Co)", "energy_meV_per_magnetic_atom": 218}]}, "ground_state": {"method": "r²SCAN", "program": "dft", "energy_above_hull_meV_per_atom": 0}, "notes_on_the_results": {"notes": ["By their coarse meshes of k-points, the list's energies can be several meV off.", "Spins are parallel out to 4.62 Å, and opposed in 2/3 of the Co–Co pairs at 4.83 Å and in 2/3 at 5.36 Å. The spins form alternating (100) layers, 4.2 Å apart.", "This is the lowest state found from seven collinear starts. The list's distances and energies, per Co, are from rougher runs with fewer k-points, on the structure relaxed from parallel spins. With the two compared states relaxed and with the full k-points, this state lies 68 meV per Co below parallel spins. The list leaves out further states, from +226 up.", "By our own fit to the orders' energies, the couplings compete. So a non-collinear order, which this search leaves out, may be lower.", "In its magnetic order, a distortion strains the crystal by up to 0.6%, which is averaged out in the structure that is given."]}}